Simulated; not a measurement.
{"formula": "La8Ru2In", "space_group": "C2/m", "property": "relaxed structure and formation energy", "method": {"name": "r²SCAN", "program": "dft", "known_error": "On alloys and other crystals with few anions or none in our tests, it missed measured formation enthalpies by 0.05 eV per atom and volumes by 1.5% on average. Its competing phases and elements may have used any of our builds. Put on one zero, their energies agreed within 0.13 meV per atom in nine of ten, but about one magnetic run in fifty ended in another state."}, "notes": ["A learned potential took the relaxation's first steps, and DFT finished it. No distortion of lower symmetry was looked for, except any that an order of spins or orbitals brings, so the crystal may be unstable against one.", "The hull is built from a list of measured and predicted phases of these elements, in the same method. Most of those were relaxed by a learned potential and then loosely by DFT, which in a few left the potential's cell as it was.", "In our tests the cohesive energies of 22 transition metals missed by 0.4 eV per atom on average, and a compound carries its elements' errors in proportion.", "The states at the Fermi level are averaged over about 0.1 eV.", "A label such as La1 counts that element's sites, in the structure's order.", "The formation energy is relative to double hcp La, hcp Ru and tetragonal In.", "Our list of phases has no other structure of this formula, so none was compared."], "caution": "Some of these results are doubtful; see the notes after them.", "structure": {"cell": {"a": 8.923, "b": 14.337, "c": 5.588, "beta": 102.29}, "sites": [["La", "4g", 0, 0.2512, 0], ["La", "4i", 0.4016, 0, 0.2086], ["La", "8j", 0.2021, 0.1267, 0.5496], ["Ru", "4h", 0, 0.2853, 0.5], ["In", "2a", 0, 0, 0]], "relaxed_in": "r²SCAN", "before_relaxation": {"source": "a calculated one from the Alexandria database", "space_group": "C2/m", "cell": {"a": 8.829, "b": 14.288, "c": 5.65, "beta": 102.94}, "sites": [["La", "4g", 0, 0.2507, 0], ["La", "4i", 0.4043, 0, 0.2045], ["La", "8j", 0.2049, 0.1258, 0.5502], ["Ru", "4h", 0, 0.2896, 0.5], ["In", "2a", 0, 0, 0]]}}, "values": {"formation_energy_eV_per_atom": -0.245, "energy_above_hull_meV_per_atom": 103, "cohesive_energy_eV_per_atom": 4.47, "band_gap_eV": 0.0, "states_at_fermi_level_per_eV_per_atom": 0.97, "unenhanced_sommerfeld_coefficient_mJ_per_K2_per_mol_of_atoms": 2.29, "density_g_per_cm3": 6.79, "volume_Å3_per_atom": 31.75, "magnetic_order": "antiferromagnetic", "kind_of_order_is_decided_in_this_method": false, "net_moment_μB_per_formula_unit": 0.0, "dimensions_of_bonding": 3, "is_polar": false, "nearest_neighbours_Å": {"La–Ru": 2.84, "La–La": 3.2, "La–In": 3.52}, "neighbours": {"La1": "2 Ru at 2.84 Å (160° apart), 1 In at 3.60 Å and 8 La at 3.68 to 3.91 Å", "La2": "10 La (4 at 3.20 to 3.40 and 6 at 3.91 to 4.15 Å), 2 Ru at 3.51 Å and 1 In at 3.52 Å", "La3": "2 Ru at 2.88 and 3.01 Å (102° apart), 9 La at 3.40 to 4.15 Å and 2 In at 3.69 and 3.85 Å", "Ru": "8 La (6 at 2.84 to 3.01 and 2 at 3.51 Å)", "In": "12 La at 3.52 to 3.85 Å [cuboctahedron]"}, "lowest_mixture_of_other_formulas": [{"formula": "La4Ru", "space_group": "I4_1/amd", "share_of_atoms": 0.584, "formation_energy_eV_per_atom": -0.244, "structure_is_from": "Alexandria"}, {"formula": "La3RuIn", "space_group": "P6_3/mmc", "share_of_atoms": 0.26, "formation_energy_eV_per_atom": -0.502, "structure_is_from": "OQMD"}, {"formula": "La8RuIn3", "space_group": "P6_3mc", "share_of_atoms": 0.156, "formation_energy_eV_per_atom": -0.482, "structure_is_by_analogy": true}], "energy_above_that_mixture_meV_per_atom": 103}, "notes_on_the_results": {"notes": ["The magnetic order is undecided, since the lowest states are too close to rank with confidence. DFT often gives a metal weak moments that the real one lacks, so this one's may not be real."]}, "run_times": {"relaxation_and_ground_state": ["The learned potential PET-MAD, first guess at the structure, which DFT may not use (11 atoms): 12 s on 4 vCPUs (Intel Xeon).", "r²SCAN single point, 2 runs (11 atoms): 17 s (96 k-points, light settings) and 37 s (30 k-points, spin-polarised) on 4 vCPUs (AMD EPYC).", "r²SCAN single point, 16 runs (spin-polarised): from 19 s (11 atoms, 96 k-points, light settings) to 3.0 min (22 atoms, 64 k-points, light settings) on 16 vCPUs, summing to 19 min.", "r²SCAN relaxation (11 atoms, 135 k-points, spin-polarised, 8 steps): 82 s on 16 vCPUs (AMD EPYC).", "r²SCAN single point with band energies (22 atoms, 144 k-points, bands at 202 k-points, spin-polarised): 6.7 min on 16 vCPUs (AMD EPYC).", "Together these used 7.3 vCPU-hours."]}}